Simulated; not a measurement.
{"formula": "EuYNi2Ge4", "space_group": "Amm2", "property": "relaxed structure and formation energy", "method": {"name": "r²SCAN", "program": "dft", "known_error": "On alloys and other crystals with few anions or none in our tests, it missed measured formation enthalpies by 0.05 eV per atom and volumes by 1.5% on average. Its competing phases and elements may have used any of our builds. Put on one zero, their energies agreed within 0.13 meV per atom in nine of ten, but about one magnetic run in fifty ended in another state."}, "notes": ["A learned potential took the relaxation's first steps, and DFT finished it. No distortion of lower symmetry was looked for, except any that an order of spins or orbitals brings, so the crystal may be unstable against one.", "The hull is built from a list of measured and predicted phases of these elements, in the same method. Most of those were relaxed by a learned potential and then loosely by DFT, which in a few left the potential's cell as it was.", "In our tests the cohesive energies of 22 transition metals missed by 0.4 eV per atom on average, and a compound carries its elements' errors in proportion.", "The states at the Fermi level are averaged over about 0.1 eV.", "A label such as Ni1 counts that element's sites, in the structure's order.", "Our list of phases has no other structure of this formula, so none was compared.", "r²SCAN puts Eu's filled 4f levels too high, which narrows the gap of a compound of divalent Eu or closes it, and its volume can be 5% too small. It also binds trivalent Eu too weakly, by about 0.6 eV for each Eu atom beyond its usual error, in our test against measurement.", "r²SCAN can choose the wrong magnetic order in a metal."], "values": {"formation_energy_eV_per_atom": -0.703, "energy_above_hull_meV_per_atom": 0, "cohesive_energy_eV_per_atom": 4.59, "band_gap_eV": 0.0, "states_at_fermi_level_per_eV_per_atom": 0.53, "unenhanced_sommerfeld_coefficient_mJ_per_K2_per_mol_of_atoms": 1.24, "density_g_per_cm3": 7.42, "volume_Å3_per_atom": 18.14, "magnetic_order": "antiferromagnetic", "kind_of_order_is_decided_in_this_method": true, "net_moment_μB_per_formula_unit": 0.0, "dimensions_of_bonding": 3, "is_polar": true, "nearest_neighbours_Å": {"Ni–Ge": 2.28, "Y–Ge": 3.11, "Eu–Ge": 3.14}, "neighbours": {"Eu": "10 Ge at 3.14 to 3.29 Å and 4 Ni at 3.20 Å", "Y": "10 Ge at 3.11 to 3.31 Å and 4 Ni at 3.16 Å", "Ni1": "5 Ge (1 at 2.28, 2 at 2.37 and 2 at 2.40 Å) and 4 Y at 3.16 Å", "Ni2": "5 Ge (1 at 2.34, 2 at 2.36 and 2 at 2.40 Å) and 4 Eu at 3.20 Å", "Ge1 and Ge4": "4 Ni at 2.36 to 2.40 Å, 4 Ge at 2.94 Å, 2 Y at 3.11 to 3.13 Å and 2 Eu at 3.17 to 3.19 Å", "Ge2": "1 Ni at 2.28 Å, 2 Ge at 2.52 Å, 4 Y at 3.15 Å and 2 Eu at 3.29 Å", "Ge3": "1 Ni at 2.34 Å, 2 Ge at 2.52 Å, 4 Eu at 3.14 Å and 2 Y at 3.31 Å"}, "shortest_distances_of_other_pairs_Å": {"Ni–Ni": 3.75}, "lowest_mixture_of_other_formulas": [{"formula": "EuNiGe2", "space_group": "Cmcm", "share_of_atoms": 0.5, "formation_energy_eV_per_atom": -0.658, "structure_is_from": "the Materials Project"}, {"formula": "YNiGe2", "space_group": "Cmcm", "share_of_atoms": 0.5, "formation_energy_eV_per_atom": -0.745, "structure_is_from": "the Materials Project"}], "energy_above_that_mixture_meV_per_atom": -1}, "structure": {"cell": {"a": 4.125, "b": 4.193, "c": 16.782}, "sites": [["Eu", "2a", 0, 0, 0], ["Y", "2b", 0.5, 0, 0.2177], ["Ni", "2a", 0, 0, 0.7867], ["Ni", "2b", 0.5, 0, 0.4254], ["Ge", "2a", 0, 0, 0.3566], ["Ge", "2a", 0, 0, 0.651], ["Ge", "2b", 0.5, 0, 0.5648], ["Ge", "2b", 0.5, 0, 0.8563]], "relaxed_in": "r²SCAN", "before_relaxation": {"source": "a calculated one from the Open Quantum Materials Database", "space_group": "Amm2", "cell": {"a": 4.135, "b": 4.179, "c": 17.043}, "sites": [["Eu", "2a", 0, 0, 0], ["Y", "2b", 0.5, 0, 0.2193], ["Ni", "2a", 0, 0, 0.7864], ["Ni", "2b", 0.5, 0, 0.4291], ["Ge", "2a", 0, 0, 0.3587], ["Ge", "2a", 0, 0, 0.6515], ["Ge", "2b", 0.5, 0, 0.5663], ["Ge", "2b", 0.5, 0, 0.8581]]}}, "notes_on_the_results": {"notes": ["The formation energy is relative to distorted bcc Eu (antiferromagnetic in r²SCAN), hcp Y (ferromagnetic in r²SCAN, unlike the real metal; the moments lower that metal by about 40 meV per Y atom), ferromagnetic fcc Ni and diamond Ge.", "The relaxed crystal is itself among the listed phases, one from OQMD."]}, "run_times": {"relaxation_and_ground_state": ["The learned potential PET-OMat, first guess at the structure, which DFT may not use (8 atoms): 11 s on 4 vCPUs (AMD EPYC).", "r²SCAN single point, 4 runs (8 atoms, spin-polarised): from 37 s (64 k-points) to 79 s (288 k-points, light settings) on 4 vCPUs (Intel Xeon), summing to 4.3 min.", "r²SCAN single point, 7 runs (spin-polarised): from 11 s (16 atoms, 140 k-points, light settings) to 87 s (16 atoms, 288 k-points) on 16 vCPUs, summing to 3.9 min.", "r²SCAN relaxation (8 atoms, 270 k-points, spin-polarised, 5 steps): 38 s on 16 vCPUs (Intel Xeon).", "r²SCAN single point with band energies (16 atoms, 288 k-points, bands at 216 k-points, spin-polarised): 3.2 min on 16 vCPUs (Intel Xeon).", "Together these used 2.4 vCPU-hours."]}}